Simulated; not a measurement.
{"formula": "SnCO3", "space_group": "Pnma", "property": "refractive index and optical absorption", "method": {"name": "r²SCAN+rVV10 by independent particles, moved to HSE06's gap, without excitons, local fields, phonons or spin–orbit coupling", "program": "dft", "known_error": "In our tests on 54 crystals with direct gaps over 1.2 eV, it missed the refractive index measured below the gap by 3% on average, while Abbe numbers were about a quarter too high, and absorption near the edge was often only half the measured."}, "notes": ["Local fields would lower the index and the absorption most for light polarised perpendicular to its chains.", "Coordinates of k are in the reciprocal axes of the conventional cell.", "The remaining notes are on the crystal's structure and ground state.", "The gap in r²SCAN+rVV10 is typically 20 to 30% too narrow, by our tests."], "caution": "The crystal's structure or ground state is in some doubt; see the notes after the results.", "values": {"refractive_index_at_long_wavelengths": 1.95, "electronic_permittivity": 3.81, "refractive_index_at_589_nm": 2.01, "refractive_index_at_589_nm_by_polarisation": {"along a": 1.85, "along b": 2.15, "along c": 2.01}, "birefringence_at_long_wavelengths": 0.272, "birefringence_at_589_nm": 0.3, "abbe_number": 24, "onset_of_direct_absorption_at_1_per_μm_eV": 5.13, "onset_above_band_gap_eV": 0.35, "onset_of_direct_absorption_at_10_per_μm_eV": 5.17, "direct_absorption_at_589_nm_per_μm": 0, "efficiency_of_an_ideal_solar_cell_0.5_μm_thick_by_direct_absorption_percent": 0.0}, "structure": {"cell": {"a": 5.903, "b": 5.136, "c": 9.011}, "sites": [["Sn", "4c", 0.2492, 0.25, 0.0744], ["C", "4c", 0.3915, 0.25, 0.6705], ["O", "4c", 0.3975, 0.25, 0.5255], ["O", "8d", 0.116, 0.5322, 0.2392]], "relaxed_in": "r²SCAN+rVV10", "starting_structure": "a guess, made by putting other elements into another crystal's structure, and relaxing or resizing it with learned potentials"}, "ground_state": {"method": "r²SCAN+rVV10", "program": "dft", "energy_above_hull_meV_per_atom": 174, "magnetic_order": "none"}, "notes_on_the_results": {"notes": ["Every transition is moved up by 0.75 eV, which makes the least direct gap 5.13 eV, as in HSE06. The band gap in HSE06 is 4.79 eV, and without phonons nothing is absorbed between the two.", "The transition across r²SCAN+rVV10's least direct gap, at a point near k = (0.2, 0, 0.11), is weak: its Kane energy 2|p|²/m is 0.74 eV, as a mean over polarisations (0.03 along a, 0.00 along b and 2.2 along c). The first transition at that point whose mean Kane energy is 1 eV or more lies 0.79 eV higher. But absorption is strong just above that gap, so the transition across the least direct gap doesn't describe the edge.", "The polarisations' onsets lie close together: their spread, from where one reaches 1 per μm to where all do, is 0.04 eV.", "Up to 12 eV, the mean ε₂, smoothed by 0.1 eV, has peaks of 7.4 at 5.6 eV, 4.5 at 6.6 eV and 4.4 at 8.8 eV.", "The onsets share the error of HSE06's gap. In our tests on crystals other than halides to which it gave 4 to 6 eV, HSE06 missed 14 measured band gaps by 0.4 eV on average, nearly always too narrow, and 28 edges of absorption by as much, either way.", "The remaining notes are on the crystal's structure and ground state.", "Learned potentials relaxed some other structures of this formula and put them higher, and DFT didn't calculate them, so one may still be lower."]}, "run_times": {"this_property": ["HSE06 single point with band energies (20 atoms, 16 k-points, bands at 7 k-points): 14 s on 16 vCPUs (AMD EPYC).", "r²SCAN+rVV10 single point with independent-particle optics (20 atoms, 72 k-points, 36-point k-mesh for the optics, 132 bands, k·p interpolation between the k-points): 50 s on 4 vCPUs (AMD EPYC).", "r²SCAN+rVV10 single point with independent-particle optics (20 atoms, 72 k-points, 1 k-point for the optics, 35 empty bands): 28 s on 4 vCPUs (AMD EPYC).", "Together these used 8.9 vCPU-minutes."]}}